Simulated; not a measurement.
{"formula": "Cd2P6O17", "space_group": "P2_1/c", "property": "point defect", "of": {"defect": "In on Cd's site"}, "method": {"name": "r²SCAN supercell at one k-point, searched from several starting structures in PBEsol, corrected for its size, and set against HSE06's band edges", "program": "VASP 6.6.1, with our DFT code for the band edges and the permittivity, and pydefect 0.10.1 for the correction"}, "notes": ["The remaining notes are on the crystal's structure and ground state.", "The gap in r²SCAN is typically 20 to 30% too narrow, by our tests."], "caution": "Some of these results are doubtful; see the notes after them.", "values": {"host_band_gap_eV": 6.45, "stable_charges": [1, -1], "transition_levels": [{"charges": "+1/-1", "above_valence_band_eV": 4.9, "below_conduction_band_eV": 1.54}], "formation_energy_with_fermi_level_at_valence_band_top_eV": {"+1": -2.98, "0": 2.06, "-1": 6.82}, "formation_energy_with_fermi_level_in_mid_gap_eV": 0.24, "growth_for_these_energies": {"favours_the_defect": "most", "chemical_potentials_from_elements_at_0_K_eV": {"In": -2.56, "Cd": -1.63}, "in_equilibrium_with": ["elemental P", "solid CdP₂O₆ from the Materials Project", "solid CdP₄O₁₁ from the Materials Project", "solid InP₃O₉ from the Materials Project"]}, "capture_of_a_carrier": {"charge_before": -1, "captures": "hole", "zero_phonon_line_eV": 4.77, "relaxation_energy_eV": 1.61, "mean_phonon_energy_meV": 61, "huang_rhys_factor": null, "classical_barrier_to_nonradiative_capture_eV": 1.55, "emission_peak_if_radiative_eV": 3.16, "emission_width_at_300_K_eV": 0.81}}, "structure": {"cell": {"a": 5.518, "b": 18.145, "c": 7.64, "beta": 111.66}, "sites": [["Cd", "4e", 0.4042, 0.0722, 0.6421], ["P", "4e", 0.0064, 0.0299, 0.1948], ["P", "4e", 0.2123, 0.6773, 0.0269], ["P", "4e", 0.2354, 0.6689, 0.4216], ["O", "2a", 0, 0, 0], ["O", "4e", 0.0115, 0.1178, 0.1578], ["O", "4e", 0.0136, 0.1275, 0.5345], ["O", "4e", 0.1019, 0.7402, 0.4605], ["O", "4e", 0.2392, 0.5117, 0.279], ["O", "4e", 0.2654, 0.0113, 0.3423], ["O", "4e", 0.3228, 0.6875, 0.2538], ["O", "4e", 0.442, 0.6651, 0.9751], ["O", "4e", 0.4503, 0.6396, 0.5841]], "relaxed_in": "r²SCAN", "starting_structure": "a measured one from the Crystallography Open Database"}, "ground_state": {"method": "r²SCAN", "program": "our DFT code", "energy_above_hull_meV_per_atom": 2, "magnetic_order": "none"}, "notes_on_the_results": {"notes": ["By its imaginary polar vibration the perfect crystal would distort at 0 K, and these numbers are for the undistorted form.", "Charges from +1 to −1 were calculated, in a supercell of 150 atoms whose images lie 10.9 Å apart. There, at one mean-value k-point, away from Γ, VASP relaxed eleven defect structures with PBEsol, and then, with r²SCAN, the best at each charge that the defect held. A relaxation stops, often at its first step in the second functional, once it is predicted to gain under 4 meV more in the first or 8 meV in the second, and that gain is counted. One that runs out of steps may have up to 50 meV left. The size correction (after Kumagai and Oba) uses a static permittivity taken as 4.6 to 8.6 by axis. In our DFT code's perturbation theory with r²SCAN a polar vibration is imaginary, at 31i cm⁻¹, so the crystal has no static permittivity of its own, and that vibration is taken as real and very soft.", "Aligned by the mean electrostatic potential, HSE06's valence-band top lies 0.85 eV below r²SCAN's, and its conduction-band bottom 0.38 eV above r²SCAN's, whose gap is 5.21 eV with the supercell's settings. Unless it is said below, a deep level stays put while those edges move, so its depth changes by that edge's shift.", "The level (+1/−1) takes more than one electron at once (negative U), and there the charge 0 lies 0.14 eV higher.", "At a charge of +1, it has 6 O at 2.12 to 2.22 Å, where Cd had 6 O at 2.22 to 2.40 Å. At a charge of −1, it has 5 O at 2.47 to 2.72 Å, where Cd had 6 O at 2.22 to 2.40 Å (of which 1 O is now 3.07 Å away), and 3 O atoms have moved 0.7 to 0.9 Å away from the defect's site.", "These energies put the crystal 2 meV per atom above its competing phases of other formulas, which is within the functional's error, so it is taken as level with them, which narrows the chemical potentials' range or fixes them.", "At a charge of −1 the defect can capture a hole from the valence-band top, which frees 4.77 eV. The atoms then move, by 7.4 amu^½ Å in mass-weighted distance, and give 1.61 eV to phonons, so the emission peaks at 3.16 eV. Of that relaxation, 0.33 eV is the correction for the cell's size, mostly for the ions' polarisation beyond it. The motion and its forces are only those within the cell. By the forces that set off that motion, the phonons' mean energy is 61 meV, and so the Huang–Rhys factor is 26. That makes the band 0.74 eV wide at half its height in the cold, and 0.81 eV at 300 K. The two states' parabolas cross 1.5 eV up, which is the classical barrier to capture without light. Any error in HSE06's gap passes into these energies. This capture is at the level (0/−1), 4.77 eV above the valence-band top and 1.68 eV below the conduction-band bottom. That isn't among the levels above, since the state at a charge of 0 misses being stable by 0.14 eV where it comes nearest. In that state, with one unpaired electron and 61% of the atoms' spin on one In, it has 6 O at 2.22 to 2.61 Å, where Cd had 6 O at 2.22 to 2.40 Å. Stiff modes rule the phonons' mean energy, and far softer ones the atoms' motion, so that Huang–Rhys factor can't be trusted. The hole is taken from its band's edge, though by this method it first traps itself in this crystal, by 1.11 eV, which would lower the zero-phonon line by as much. In our tests in GaN, this method's emission peaks were 0.15 to 0.9 eV too low.", "O₂ is taken as no richer than at 1000 K and 1 bar, and all else is at 0 K. With the Fermi level less than 2.98 eV above the valence-band top its energy is below zero, so it would form until it had pushed the Fermi level back.", "Only the nearest neighbours are listed, so longer bonds may be left out. HSE06 often makes so wide a gap too narrow, by a few tenths of an eV or, in the widest, by over 2 eV, so levels may lie further from one edge or both than is given, and one just inside the true gap may be missed. The edges' error also passes into the formation energies of charged states, and of those with a shallow or localised carrier."], "on_the_method": {"known_error": "Twenty donors' levels were 0.15 eV from measured ones on average, but the seven deeper than 0.1 eV were 0.4 off and the worst 1.4; formation energies were 0.5 eV off for Schottky and Frenkel pairs, nearly all in halides, and a like calculation of neutral oxygen vacancies was 0.8 eV off."}}, "run_times": {"this_property": ["Our DFT code, r²SCAN single point (50 atoms, 16 k-points): 8 s on 16 vCPUs (AMD EPYC).", "Our DFT code, HSE06 single point with band energies (50 atoms, 10 k-points, bands at 3 k-points): 4.5 min on 32 vCPUs (Intel Xeon).", "Our DFT code, r²SCAN single point with band energies (50 atoms, 24 k-points, bands at 4 k-points): 15 s on 16 vCPUs (AMD EPYC).", "Our DFT code, r²SCAN DFPT Γ-point phonons, permittivity and Born charges with their ground state (50 atoms, 16 k-points, further k-points of its own for the field's response): 6.1 min on 16 vCPUs (Intel Xeon).", "pydefect, finite-size charge corrections, 11 runs: 2 to 4 s each on 4 vCPUs (AMD EPYC), summing to 29 s.", "Its runs, timed or not, include those on the perfect crystal, and any on an element, but not those behind its hull of competing phases."]}}